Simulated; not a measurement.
{"formula": "HfZrAu6", "space_group": "C2/m", "property": "relaxed structure and formation energy", "method": {"name": "r²SCAN", "program": "our DFT code", "known_error": "On alloys and other crystals with few anions or none in our tests, it missed measured formation enthalpies by 0.05 eV per atom and volumes by 1.5% on average. Its competing phases and elements may have used any of our builds. Put on one zero, their energies agreed within 0.13 meV per atom in nine of ten, but about one magnetic run in fifty ended in another state."}, "notes": ["A learned potential took the relaxation's first steps, and DFT finished it. No distortion of lower symmetry was looked for, except any that an order of spins or orbitals brings, so the crystal may be unstable against one.", "The values with spin–orbit coupling rest on a further run, with no atom moved. All the others leave it out. In our tests on six compounds, our DFT code and VASP differed by 0.01 eV per atom on average in the coupling's effect on the formation energy.", "The hull is built from a list of measured and predicted phases of these elements, in the same method. Most of those were relaxed by a learned potential and then loosely by DFT, which in a few left the potential's cell as it was.", "In our tests the cohesive energies of 22 transition metals missed by 0.4 eV per atom on average, and a compound carries its elements' errors in proportion.", "The states at the Fermi level are averaged over about 0.1 eV.", "A label such as Au1 counts that element's sites, in the structure's order.", "The formation energy is relative to hcp Hf, ω-Zr (lower in r²SCAN than its usual form) and fcc Au.", "Our list of phases has no other structure of this formula, so none was compared."], "structure": {"cell": {"a": 8.825, "b": 4.354, "c": 8.705, "beta": 119.55}, "sites": [["Hf", "2a", 0, 0, 0], ["Zr", "2c", 0, 0, 0.5], ["Au", "4i", 0.2495, 0, 0.3721], ["Au", "4i", 0.2505, 0, 0.8777], ["Au", "4i", 0.4976, 0, 0.7494]], "relaxed_in": "r²SCAN", "before_relaxation": {"source": "a calculated one from the Alexandria database", "space_group": "C2/m", "cell": {"a": 8.926, "b": 4.37, "c": 8.772, "beta": 119.33}, "sites": [["Hf", "2a", 0, 0, 0], ["Zr", "2c", 0, 0, 0.5], ["Au", "4i", 0.2492, 0, 0.3714], ["Au", "4i", 0.2505, 0, 0.8775], ["Au", "4i", 0.4977, 0, 0.7497]]}}, "values": {"formation_energy_eV_per_atom": -0.469, "energy_above_hull_meV_per_atom": 57, "cohesive_energy_eV_per_atom": 4.54, "band_gap_eV": 0.0, "states_at_fermi_level_per_eV_per_atom": 0.48, "unenhanced_sommerfeld_coefficient_mJ_per_K2_per_mol_of_atoms": 1.12, "density_g_per_cm3": 16.57, "volume_Å3_per_atom": 18.19, "magnetic_order": "none", "formation_energy_with_spin_orbit_eV_per_atom": -0.494, "band_gap_with_spin_orbit_eV": 0.0, "states_at_fermi_level_with_spin_orbit_per_eV_per_atom": 0.49, "dimensions_of_bonding": 3, "is_polar": false, "nearest_neighbours_Å": {"Hf–Au": 2.88, "Au–Au": 2.89, "Zr–Au": 2.9}, "neighbours": {"Hf": "12 Au at 2.88 to 3.07 Å [cuboctahedron]", "Zr": "12 Au (4 at 2.90, 4 at 2.92 and 4 at 3.08 Å) [cuboctahedron]", "Au1": "1 Hf at 2.88 Å, 8 Au at 2.89 to 3.11 Å and 3 Zr (2 at 2.90 and 1 at 2.92 Å) [cuboctahedron]", "Au2": "3 Hf (1 at 2.89 and 2 at 2.90 Å), 8 Au at 2.89 to 3.08 Å and 1 Zr at 2.92 Å [cuboctahedron]", "Au3": "8 Au at 2.89 to 2.92 Å, 2 Hf at 3.07 Å and 2 Zr at 3.08 Å [cuboctahedron]"}, "lowest_mixture_of_other_formulas": [{"formula": "HfAu3", "space_group": "Pmmn", "share_of_atoms": 0.5, "formation_energy_eV_per_atom": -0.505, "structure_is_from": "the Materials Project"}, {"formula": "ZrAu3", "space_group": "Pmmn", "share_of_atoms": 0.5, "formation_energy_eV_per_atom": -0.548, "structure_is_from": "the Materials Project"}], "energy_above_that_mixture_meV_per_atom": 57}, "notes_on_the_results": {"notes": ["No lower state came from starting with parallel or opposed spins."]}, "run_times": {"relaxation_and_ground_state": ["The learned potential PET-MAD, first guess at the structure, which DFT may not use (8 atoms): 17 s on 4 vCPUs (AMD EPYC).", "Our DFT code, r²SCAN single point, 7 runs (8 atoms): from 8 s (240 k-points, light settings) to 19 s (240 k-points, spin-polarised, light settings) on 4 vCPUs (AMD EPYC), summing to 92 s.", "Our DFT code, r²SCAN single point, 5 runs: from 7 s (8 atoms, 576 k-points) to 31 s (16 atoms, 120 k-points, spin-polarised, light settings) on 16 vCPUs, summing to 1.7 min.", "Our DFT code, r²SCAN relaxation, 2 runs (8 atoms): 10 s (576 k-points, 4 steps) and 15 s (288 k-points, 5 steps) on 16 vCPUs (AMD EPYC).", "Our DFT code, r²SCAN single point with band energies (8 atoms, 300 k-points, bands at 453 k-points): 21 s on 16 vCPUs (Intel Xeon).", "Our DFT code, r²SCAN single point with density of states (8 atoms, 147 k-points, 1,176-point k-mesh for the density of states): 15 s on 16 vCPUs (Intel Xeon).", "Our DFT code, r²SCAN+SOC single point with density of states (8 atoms, 147 k-points, 1,176-point k-mesh for the density of states): 40 s on 16 vCPUs (Intel Xeon).", "Together these used 62 vCPU-minutes."]}}